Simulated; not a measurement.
{"film": "amorphous In–Ga–Zn oxide (In:Ga:Zn = 1:3:6)", "defect": "one H in an oxygen vacancy", "method": "Plane-wave PAW DFT in VASP 6.6.1, with the potentials In_d, Ga_d_GW, Zn, O and H, at 450 eV, in a periodic amorphous cell of about 72 metal atoms, made self-consistent at the one k-point (¼, ¼, ¼). Each run begins with a rough one in PBEsol, which in a charged cell gives a BRMIX warning, as it starts from neutral atoms. Every run is a single point at a structure that r²SCAN relaxed in our DFT code, in a cell that a learned potential had quenched. A defect's structure is a minimum from a search about one site. It needn't be the lowest there, nor its charge the stable one. The cell has one defect for about 100 O, and a uniform background cancels any charge. Its O are matched to the perfect film's by the least movement, which also names any vacant site, and a distance from the defect is from the nearest of that site and its H. r²SCAN and LAK are meta-GGAs, and HSE06 is a screened hybrid. A shift is a core electron's binding energy, as XPS sees it, less its element's mean in the perfect cell. An initial-state shift has no hole, and is that of the depth of r²SCAN's 1s level, for the metals too. A shift with the hole comes from the cost in total energy of taking an electron from one atom's O 1s, In 3d, Ga 2p or Zn 2p shell and out of the cell, while the valence electrons relax, without spin, and the atoms and the other core electrons are held. That cost less the 1s level's depth is set against its mean over eight O, or two atoms of that metal, drawn at random from the perfect cell, and the difference is added to the initial-state shift. A defect's cell is aligned with the perfect one on the levels of the half of the atoms that lie furthest from the defect. The atoms described are any hydroxyl's O, the nearest metal to any H on metal and, where electrons are trapped, the nearby metal or pair of metals whose spheres gain most s electrons in r²SCAN. Beside an H, those must also match the metals that hold the electrons in our DFT code. If that leaves no O or no metal, the most changed one is added, which is that within 4 Å whose 1s level the defect moves most, up or down. In, Ga and Zn count as bonded to O within 2.65, 2.35 and 2.5 Å, and to H within 2.45, 2.2 and 2.25, and H to O within 1.3.", "film's_making": "The film is modelled by 8 cubic, periodic and stoichiometric cells of 154 atoms, with no surface and no hydrogen of their own. A learned potential cooled each from a melt, at 10 K/ps from 1,900 to 700 K, at no pressure. r²SCAN relaxed the cells to zero pressure, though a cube keeps a shear stress of about 1 GPa, and aged them: it put a vacancy (neutral, and +2) or a proton at each O, or a hydride beside each metal atom, relaxed, undid that and relaxed again, and kept any form that was over 0.04 eV lower with no O–O or metal–metal bond. A wider search can still find lower ones. A sputtered or ALD film isn't made so, and its structure may differ.", "known_errors": "An initial-state shift can have the wrong sign beside a defect: in our first 450 or so defects, r²SCAN's hole added 0.4 to 1.0 eV at a hydroxyl, and took 0.3 to 1.0 eV from a metal with trapped electrons, 0.2 ± 0.1 from a hydride's metal and 0.1 ± 0.2 from an O beside a vacancy. Beside a charged defect that was alone, with no free carriers, the shifts would be roughly 0.2 eV higher for each positive charge and lower for each negative one, which can be 100% of them, and that isn't added. The few drawn atoms leave the zero of the shifts with a hole unsure by about 0.04 eV, or 8% of a shift of 0.5 eV. In five defects' cells, a cutoff of 600 eV or four k-points moved r²SCAN's shifts by at most 0.01 eV, or 2% of their mean size. Between gases, such shifts were within about 5% of those of PySCF with all electrons, though each metal had only two or three gases. No larger cell was tried, and no second code has repeated a film.", "lab_check": "Against hydroxyls' measured O 1s shifts in eight crystalline hydroxides and oxyhydroxides, r²SCAN's were 14% (0.16 eV) off on average, mostly too small, which passes our bar of 25%. LAK's and HSE06's were 12% off. In amorphous InGaZnO₄, ZnGa₂O₄ and ZnAl₂O₄, seven separations of O 1s from a metal's line, less the same in that metal's own oxide, were 92% (0.23 eV) off in r²SCAN, which misses that bar, though the sources themselves scatter by 0.1 to 0.3 eV. The shifts of metal–metal bonds in GaSe and InSe had the right sign and were 33% too small, but are too few for a test. No shift at a vacancy or a hydride was checked.", "series": "XPS shifts: single H atoms in oxygen vacancies in amorphous In–Ga–Zn oxide (In:Ga:Zn = 1:3:6)", "cell": {"name": "cell 8, site 78, from a later search", "atoms_with_no_defect": "In7 Ga21 Zn42 O84", "side_Å": 12.48, "film's_density_g/cm³": 5.44}, "charge": "−1", "hydrogen_is": "H on metal", "metals_about_the_vacant_site_in_the_perfect_film": "GaZn3", "atoms_within_4_Å_of_the_defect_or_described_below,_by_their_numbers_in_this_cell,_xyz_in_Å": "the vacant site: 0.92 0.88 0.50; H 153: 0.00 0.00 0.00; Zn 68: -1.02 0.58 1.12; Zn 35: 1.00 -1.24 0.51; Zn 58: 1.34 2.23 1.40; Ga 13: 2.25 1.19 -0.66; O 71: 2.34 -0.72 -0.96; O 70: -0.69 2.37 1.87; O 76: -1.15 0.15 -2.37; O 139: -2.70 0.08 0.30; O 148: -0.10 -2.78 0.15; O 128: 2.20 -1.06 2.06; O 83: -1.28 -0.99 2.30; Zn 51: -1.85 -2.27 0.95; O 90: 1.58 1.65 -2.47; O 91: -0.70 2.92 -1.31; O 87: 1.66 3.99 0.66; O 74: 2.23 1.92 3.23; Ga 11: -0.25 1.71 -2.73; Zn 48: -2.86 0.53 -1.51; Ga 22: 2.13 0.07 3.53; Zn 31: 0.17 -2.96 -1.70; O 82: 4.13 1.44 -0.68; Ga 20: 0.36 4.34 -0.55", "about_this_form": ["A wider search in r²SCAN has since found a lower form at this site and charge.", "In r²SCAN this form's highest filled level lies over the conduction edge or within 0.3 eV of it, so in a larger cell the band may take its electrons.", "Its H is bonded as at charge +1, and metals nearby trap the two further electrons. Except in Ga-rich films with no In, such forms nearly always lie over their site's form at +1 in HSE06, even with the Fermi level at the conduction edge."], "atoms": [{"line": "O 1s of atom 87", "is": "the most changed O within 4 Å", "neighbours_(and_how_many_O_each_metal_has)": "Ga at 1.81 Å (4 O), Zn at 1.89 Å (4 O), Zn at 1.93 Å (3 O)", "from_the_defect_Å": 3.2, "in_the_perfect_film": "Ga at 1.83 Å (4 O), Zn at 1.92 Å (4 O), Zn at 1.93 Å (4 O)", "moved_from_there_Å": 0.44, "initial-state_shift_in_r²SCAN_eV": -0.4, "of_which_the_change_from_the_perfect_film_eV": -0.42, "shift_with_the_hole_eV": {"r²SCAN": -0.42, "LAK": -0.44, "HSE06": -0.45}}, {"line": "Zn 2p of atom 68", "is": "the nearest metal to an H on metal", "neighbours": "O at 1.94, 1.98 and 1.98 Å; H at 1.62 Å; nearest metal Zn at 2.78 Å", "from_the_defect_Å": 1.62, "in_the_perfect_film": "O at 1.91, 1.98, 2.00 and 2.01 Å; nearest metal Zn at 2.81 Å", "moved_from_there_Å": 0.25, "initial-state_shift_in_r²SCAN_eV": 0.17, "of_which_the_change_from_the_perfect_film_eV": 0.18, "shift_with_the_hole_eV": {"r²SCAN": -0.22, "LAK": -0.25, "HSE06": -0.23}}, {"line": "Ga 2p of atom 13", "is": "a metal with a share of the trapped electrons", "neighbours": "O at 1.90, 1.94 and 1.99 Å; nearest metal Zn at 2.47 Å", "from_the_defect_Å": 1.79, "in_the_perfect_film": "O at 1.85, 1.85, 1.87 and 1.87 Å; nearest metal Zn at 2.91 Å", "moved_from_there_Å": 0.3, "s_electrons_gained_in_r²SCAN": 0.15, "initial-state_shift_in_r²SCAN_eV": -0.22, "of_which_the_change_from_the_perfect_film_eV": -0.31, "shift_with_the_hole_eV": {"r²SCAN": -0.79, "LAK": -0.81, "HSE06": -0.89}}, {"line": "Zn 2p of atom 58", "is": "a metal with a share of the trapped electrons", "neighbours": "O at 1.93, 2.06 and 2.09 Å; nearest metal Ga at 2.47 Å", "from_the_defect_Å": 1.67, "in_the_perfect_film": "O at 1.92, 1.95, 1.99 and 2.03 Å; nearest metal Zn at 2.81 Å", "moved_from_there_Å": 0.45, "s_electrons_gained_in_r²SCAN": 0.07, "initial-state_shift_in_r²SCAN_eV": 0.39, "of_which_the_change_from_the_perfect_film_eV": 0.37, "shift_with_the_hole_eV": {"r²SCAN": -0.25, "LAK": -0.28, "HSE06": -0.29}}], "other_atoms_within_4_Å": {"columns": "the atom (and its neighbours), its distance from the defect in Å, its initial-state shift in r²SCAN, and the change in that from the perfect film, in eV", "rows": ["Zn 35 (3 O and 1 H, was 5 O) 1.67 0.15 0.55", "O 71 (Ga2Zn2) 2.59 0.02 0.07", "O 70 (InZn3) 2.59 0.35 0.05", "O 76 (Ga2Zn) 2.64 -0.12 -0.12", "O 139 (GaZn2, was GaZn3) 2.72 -0.34 -0.41", "O 148 (Zn4, was Zn3) 2.78 -0.46 0.38", "O 128 (Ga2Zn) 2.80 0.30 0.06", "O 83 (GaZn2, was GaZn3) 2.81 -0.57 -0.13", "Zn 51 (4 O, was 5 O) 3.08 -0.18 -0.03", "O 90 (Ga2Zn) 3.13 0.14 -0.31", "O 91 (Ga3) 3.17 0.45 -0.06", "O 74 (GaZn3) 3.20 0.56 -0.12", "Ga 11 (4 O) 3.24 -0.03 -0.04", "Zn 48 (4 O) 3.27 -0.41 -0.12", "Ga 22 (4 O) 3.36 -0.04 0.04", "Zn 31 (4 O) 3.42 -0.20 0.15", "O 82 (GaZn2) 3.47 -0.15 -0.35", "Ga 20 (4 O) 3.66 0.08 -0.03"]}, "initial-state_shifts_in_r²SCAN_of_the_cell's_83_O": {"mean_change_from_the_perfect_film_of_the_12_within_4_Å_eV": -0.11, "greatest_eV": {"here": 1.07, "at_the_same_sites_in_the_perfect_film": 1.15}, "number_over_+0.8_eV": {"here": 1, "at_the_same_sites_in_the_perfect_film": 1}}, "rough_addition_to_the_shifts_beside_the_defect_if_it_were_alone,_with_no_background_or_free_carriers,_as_a_point_charge_in_the_film's_calculated_static_permittivity_eV": -0.23, "mean_seconds_for_one_hole_on_16_vCPUs,_with_the_last_two_starting_from_r²SCAN's_orbitals": {"the start in PBEsol": 212, "r²SCAN": 288, "LAK": 381, "HSE06": 2252}, "run_times": ["r²SCAN ground state, with core levels and field gradients, in VASP, 2 runs (154 atoms): 471 to 494 s each on 16 vCPUs (AMD EPYC).", "single points with a core hole in r²SCAN, then LAK, then HSE06, in VASP, 4 runs (154 atoms): 2,647 to 3,690 s each on 16 vCPUs (AMD EPYC, Intel Xeon).", "LAK ground state, with core levels and field gradients, in VASP (154 atoms): 812 s on 16 vCPUs (AMD EPYC).", "HSE06 ground state, with core levels and field gradients, in VASP (154 atoms): 1,682 s on 16 vCPUs (Intel Xeon)."]}